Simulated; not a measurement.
{"material": "amorphous SiO₂/largely crystalline HfO₂ with an oxide layer of 75% Zr and 25% Pr", "family": "dipole layers between amorphous silica and largely crystalline hafnia", "design": {"dopant": "Pr", "codopant": "Zr", "share": 75}, "added_cations_1e14_per_cm2": {"Pr": 1.81, "Zr": 5.44}, "method": "Learned potentials made this structure. NEP89 quenched the two films, and PET-MAD relaxed them, and then, with every mass set to 25 u, melted the middle of the stack at 5000 K, held it at 3200 K for 4.5 ps, cooled it to 1400 K in 9 ps and then to 100 K, and relaxed it. r²SCAN in our DFT code at 500 eV (PAW, Γ point, dipole correction) then relaxed it for up to 12 steps, towards 0.12 eV/Å. Atoms tagged 0 stayed where the potentials put them, and those tagged 2 moved as one body. The undoped stacks' and crystalline oxides' values were calculated beforehand in our DFT code, with the same PAW files. A threshold shift is the vacuum step of a blank, which is the same stack with a layer of HfO₂, less this stack's. The learned potential is poor for open 4f shells, so it melted La in place of Pr, and only the DFT relaxation tells the two apart. There Pr is trivalent, with its 4f electrons held in the core, so their levels are left out of the gap.", "check_against_measurements": "This method missed its check: for six elements, differences between mean shifts were 0.32 V off, where 0.25 was allowed and predicting no change gives 0.44. That supports a large change's direction, and not its size. The other quantities are unchecked. No measured shift was compared for Pr. No measured shift was compared for Zr.", "limits": "There is no silicon channel, gate metal or fixed charge, and the layer was put at the interface by hand. The potentials have no explicit long-range electrostatics. PET-MAD's energies favour large dipoles more than r²SCAN's do, so it probably exaggerates differences between layers. The slab's free faces can set its gap. The melt's height is fixed by an assumed volume for each oxide, which the added thickness mostly repeats.", "note": "This is one small glass. Its step scatters from glass to glass by 0.6 to 1.2 V, depending on the layer, so only the mean of many is a prediction. A state's shares are as our DFT code divides it among the atoms, and another division would give other shares.", "caution": "Some of these results are doubtful; see the notes after them.", "zero_of_the_shifts": "The blank only adds HfO₂ to HfO₂, which should shift nothing, yet its vacuum step lies 0.26 ± 0.05 V from that of the stack with no layer, for an unknown cause. So the zero of these shifts is unsure by about that much, and those from the blank were mostly more negative than the measured ones.", "threshold_shift_of_all_cells_V": {"mean": -0.261, "standard_error": 0.068, "cells": 128, "mean_from_the_stack_with_no_layer": 0.004}, "r2SCAN": {"vacuum_step_hafnia_less_silica_eV": -1.411, "slab_gap_eV": 4.059, "highest_filled_state_shares": {"O": 0.96, "Si": 0.0, "Hf": 0.03, "Zr": 0.01, "Pr": 0.0}, "lowest_empty_state_shares": {"O": 0.39, "Si": 0.0, "Hf": 0.6, "Zr": 0.01, "Pr": 0.0}, "threshold_shift_V": 0.182, "largest_force_left_eV_per_angstrom": 0.027, "dopants": {"Pr": {"effective_coordination_number": 4.8, "oxygen_bond_angstrom": 2.385, "share_of_its_oxygens_on_Si": 0.27, "share_of_its_oxygens_on_Hf": 0.55}, "Zr": {"effective_coordination_number": 4.84, "oxygen_bond_angstrom": 2.057, "share_of_its_oxygens_on_Si": 0.19, "share_of_its_oxygens_on_Hf": 0.69}}, "Si_O_Si_bridges": 44, "oxygens_on_one_Si": 8, "O_O_bonds": 0}, "structure_from_the_learned_potentials": {"cell_angstrom": [10.5, 10.5, 29.0], "elements": "O Si O O Si Si O O O O O Si O Si O Si O O Si O O O O Si Si O Si O Si O Si O O O Si Si O O Si O O O Si O Si O Si Si Si O O O Si Si O O O Si O O O O O O O Si O O O O O O O O O Hf Hf O O O O O O O O Hf O O O O O O O Hf O O O O O O Hf Hf O O O O Hf O Hf Hf O O O Hf Hf O O O O Hf O O O Hf O Hf O O O Hf Hf Hf O Hf O Hf O Hf Hf Hf Hf O O Hf O O O Zr Zr Zr Zr O Zr O O O O O Pr O O Pr Zr O O O O", "tags": "10000011001001100010110110111100101010111001000100110000111000100000101021221112222212211222121221111221111112211112122111212222222222111122111111111111111111111111111", "positions_angstrom": [[8.578, 9.413, 9.481], [5.124, 1.172, 6.07], [5.323, 3.706, 8.408], [8.865, 1.651, 5.773], [7.66, 2.62, 6.292], [10.136, 1.412, 6.743], [7.312, 1.66, 12.235], [3.398, 0.657, 10.196], [8.237, 4.099, 6.039], [4.528, 6.225, 8.414], [10.162, 9.58, 11.526], [8.641, 9.618, 7.9], [7.549, 8.554, 5.048], [3.126, 1.365, 11.632], [3.231, 0.8, 15.272], [0.167, 6.698, 8.434], [8.772, 8.165, 7.198], [3.753, 8.69, 8.875], [2.785, 9.924, 9.308], [9.89, 0.076, 7.621], [0.688, 3.8, 10.105], [4.614, 1.261, 12.32], [0.75, 8.021, 7.638], [9.352, 8.533, 10.594], [0.37, 0.563, 11.553], [2.434, 0.303, 7.933], [6.492, 8.293, 11.19], [8.105, 7.873, 11.434], [2.122, 4.192, 10.802], [3.252, 4.238, 9.682], [5.025, 7.752, 8.458], [9.002, 6.321, 5.229], [6.021, 1.708, 10.09], [10.246, 2.674, 7.771], [8.654, 2.494, 11.836], [6.013, 2.256, 8.604], [0.516, 1.186, 10.029], [3.163, 4.462, 7.01], [10.326, 2.58, 9.458], [2.092, 5.642, 11.51], [6.259, 9.878, 11.42], [3.552, 1.296, 5.689], [1.809, 5.321, 6.708], [1.848, 0.533, 12.278], [9.44, 5.14, 6.258], [1.423, 5.681, 8.261], [2.34, 0.419, 6.324], [1.387, 6.705, 17.121], [8.935, 7.883, 5.589], [7.305, 10.165, 7.175], [1.88, 9.033, 10.345], [8.648, 3.96, 12.451], [4.047, 4.688, 8.402], [1.264, 8.144, 6.088], [5.156, 1.198, 7.708], [0.493, 4.634, 5.988], [6.118, 7.887, 9.664], [6.033, 0.986, 11.533], [8.874, 2.602, 10.195], [9.471, 5.82, 7.735], [0.996, 1.225, 5.918], [10.416, 8.448, 5.185], [0.618, 9.868, 14.997], [2.024, 6.709, 5.842], [6.22, 2.295, 5.58], [6.49, 9.203, 6.127], [7.465, 2.416, 7.896], [5.609, 8.139, 6.982], [10.203, 7.28, 9.907], [2.268, 9.375, 5.801], [2.617, 2.914, 11.704], [5.518, 10.246, 5.392], [4.348, 5.042, 23.902], [2.247, 5.328, 16.833], [6.833, 10.291, 22.134], [8.308, 3.291, 23.521], [6.68, 6.926, 19.515], [6.78, 10.088, 19.0], [4.737, 0.09, 17.598], [1.583, 3.288, 22.136], [4.35, 8.54, 23.899], [6.83, 3.292, 22.139], [9.555, 3.3, 21.934], [4.351, 1.541, 23.899], [4.624, 6.092, 15.28], [5.718, 5.042, 22.429], [4.308, 10.293, 21.942], [1.358, 0.568, 17.452], [6.586, 4.797, 16.986], [1.583, 6.788, 22.138], [1.908, 1.536, 23.949], [9.603, 1.543, 23.888], [9.712, 1.99, 16.178], [0.469, 5.038, 22.421], [8.214, 8.193, 20.17], [7.162, 8.542, 23.95], [1.907, 5.036, 23.951], [10.437, 5.037, 20.356], [8.587, 3.526, 18.302], [8.19, 1.824, 20.08], [10.022, 0.061, 16.477], [0.472, 8.537, 22.418], [4.304, 6.793, 21.943], [5.556, 1.617, 20.344], [2.981, 1.157, 19.778], [6.753, 7.563, 17.538], [4.885, 1.584, 16.109], [4.567, 6.488, 18.578], [4.666, 10.363, 19.648], [0.473, 1.537, 22.418], [7.163, 1.54, 23.949], [5.355, 8.364, 20.312], [8.125, 10.002, 16.193], [8.522, 10.275, 20.004], [1.383, 10.392, 19.346], [1.908, 8.539, 23.949], [1.315, 3.231, 18.816], [6.832, 6.791, 22.139], [1.585, 10.288, 22.133], [6.611, 3.075, 19.323], [6.494, 2.093, 15.083], [4.541, 3.648, 18.789], [9.601, 5.043, 23.895], [9.903, 3.15, 19.749], [9.603, 8.54, 23.89], [8.309, 6.789, 23.522], [4.303, 3.296, 21.944], [9.555, 6.792, 21.934], [7.161, 5.041, 23.952], [3.053, 3.287, 23.528], [8.309, 10.289, 23.519], [5.72, 1.54, 22.427], [9.558, 10.292, 21.934], [3.055, 10.287, 23.525], [0.396, 8.708, 20.367], [5.505, 7.516, 14.35], [0.305, 1.368, 20.346], [3.087, 3.274, 20.003], [3.055, 6.787, 23.528], [5.721, 8.541, 22.427], [3.289, 7.025, 19.945], [6.394, 5.035, 20.246], [8.492, 6.192, 18.705], [9.973, 6.941, 19.81], [9.904, 1.567, 12.376], [2.97, 9.081, 19.551], [10.293, 6.66, 16.7], [8.207, 6.161, 16.644], [6.483, 9.459, 17.043], [7.846, 2.989, 16.263], [1.82, 7.615, 11.929], [6.43, 2.138, 17.575], [4.5, 5.102, 16.994], [2.796, 5.17, 20.418], [9.767, 10.101, 18.491], [5.196, 9.157, 15.384], [2.176, 7.988, 16.492], [5.768, 7.436, 12.345], [8.887, 5.98, 13.254], [1.38, 6.904, 18.782], [3.886, 3.265, 16.275], [1.567, 2.872, 16.6], [2.516, 9.42, 15.114], [8.728, 4.659, 15.397], [7.396, 7.071, 14.884], [0.182, 7.227, 12.804], [2.975, 8.291, 13.452]]}, "structure_after_r2SCAN": {"cell_angstrom": [10.5, 10.5, 29.0], "elements": "O Si O O Si Si O O O O O Si O Si O Si O O Si O O O O Si Si O Si O Si O Si O O O Si Si O O Si O O O Si O Si O Si Si Si O O O Si Si O O O Si O O O O O O O Si O O O O O O O O O Hf Hf O O O O O O O O Hf O O O O O O O Hf O O O O O O Hf Hf O O O O Hf O Hf Hf O O O Hf Hf O O O O Hf O O O Hf O Hf O O O Hf Hf Hf O Hf O Hf O Hf Hf Hf Hf O O Hf O O O Zr Zr Zr Zr O Zr O O O O O Pr O O Pr Zr O O O O", "tags": "10000011001001100010110110111100101010111001000100110000111000100000101021221112222212211222121221111221111112211112122111212222222222111122111111111111111111111111111", "positions_angstrom": [[8.578, 9.42, 9.48], [5.124, 1.172, 6.07], [5.323, 3.706, 8.408], [8.865, 1.651, 5.773], [7.66, 2.62, 6.292], [10.136, 1.412, 6.743], [7.305, 1.689, 12.234], [3.363, 0.603, 10.211], [8.237, 4.099, 6.039], [4.528, 6.225, 8.414], [10.098, 9.607, 11.534], [8.641, 9.618, 7.9], [7.549, 8.554, 5.048], [3.083, 1.327, 11.631], [2.675, 1.008, 14.918], [0.167, 6.698, 8.434], [8.772, 8.165, 7.198], [3.753, 8.69, 8.875], [2.749, 9.898, 9.29], [9.89, 0.076, 7.621], [0.678, 3.789, 10.058], [4.572, 1.252, 12.316], [0.75, 8.021, 7.638], [9.312, 8.532, 10.613], [0.314, 0.579, 11.552], [2.434, 0.303, 7.933], [6.421, 8.358, 11.103], [8.011, 7.906, 11.416], [2.098, 4.154, 10.774], [3.258, 4.233, 9.686], [5.025, 7.752, 8.458], [9.002, 6.321, 5.229], [5.983, 1.757, 10.104], [10.246, 2.674, 7.771], [8.63, 2.547, 11.809], [6.013, 2.256, 8.604], [0.487, 1.175, 10.026], [3.163, 4.462, 7.01], [10.304, 2.567, 9.447], [2.041, 5.592, 11.499], [6.245, 9.933, 11.382], [3.552, 1.296, 5.689], [1.809, 5.321, 6.708], [1.796, 0.488, 12.275], [9.44, 5.14, 6.258], [1.423, 5.681, 8.261], [2.34, 0.419, 6.324], [0.776, 6.889, 16.744], [8.935, 7.883, 5.589], [7.305, 10.165, 7.175], [1.782, 9.009, 10.255], [8.612, 4.024, 12.374], [4.047, 4.688, 8.402], [1.264, 8.144, 6.088], [5.156, 1.198, 7.708], [0.493, 4.634, 5.988], [6.183, 7.955, 9.56], [6.011, 1.031, 11.542], [8.848, 2.6, 10.169], [9.471, 5.82, 7.735], [0.996, 1.225, 5.918], [10.416, 8.448, 5.185], [0.114, 9.978, 14.588], [2.024, 6.709, 5.842], [6.22, 2.295, 5.58], [6.49, 9.203, 6.127], [7.465, 2.416, 7.896], [5.609, 8.139, 6.982], [10.171, 7.284, 9.9], [2.268, 9.375, 5.801], [2.558, 2.869, 11.681], [5.518, 10.246, 5.392], [3.708, 5.254, 23.49], [1.604, 5.499, 16.439], [6.192, 10.503, 21.723], [7.667, 3.504, 23.11], [6.048, 7.137, 19.158], [6.181, 10.323, 18.627], [4.14, 0.291, 17.202], [0.942, 3.5, 21.724], [3.71, 8.752, 23.487], [6.189, 3.505, 21.727], [8.914, 3.512, 21.522], [3.71, 1.753, 23.488], [4.121, 6.222, 14.943], [5.077, 5.254, 22.017], [3.667, 10.506, 21.53], [0.786, 0.717, 17.02], [5.971, 4.949, 16.734], [0.942, 7.0, 21.726], [1.268, 1.748, 23.538], [8.962, 1.756, 23.476], [9.2, 2.154, 15.73], [-0.172, 5.251, 22.009], [7.608, 8.42, 19.761], [6.522, 8.755, 23.538], [1.267, 5.248, 23.539], [9.831, 5.249, 19.947], [8.015, 3.722, 17.883], [7.571, 2.043, 19.656], [9.464, 0.215, 16.031], [-0.168, 8.75, 22.007], [3.663, 7.006, 21.532], [4.921, 1.85, 19.923], [2.349, 1.358, 19.372], [6.177, 7.794, 17.197], [4.341, 1.814, 15.714], [3.953, 6.693, 18.201], [4.056, 10.58, 19.239], [-0.168, 1.75, 22.006], [6.522, 1.753, 23.537], [4.739, 8.592, 19.916], [7.526, 10.311, 15.767], [7.943, 10.493, 19.588], [0.774, 10.588, 18.935], [1.268, 8.752, 23.538], [0.708, 3.411, 18.414], [6.191, 7.003, 21.728], [0.944, 10.501, 21.721], [6.008, 3.295, 18.89], [5.912, 2.404, 14.668], [3.921, 3.829, 18.378], [8.96, 5.256, 23.483], [9.312, 3.362, 19.334], [8.962, 8.752, 23.478], [7.668, 7.002, 23.111], [3.662, 3.509, 21.532], [8.915, 7.004, 21.522], [6.52, 5.253, 23.54], [2.413, 3.499, 23.116], [7.668, 10.502, 23.108], [5.079, 1.753, 22.016], [8.918, 10.504, 21.522], [2.414, 10.5, 23.114], [-0.242, 8.934, 19.955], [4.919, 7.689, 14.016], [-0.342, 1.549, 19.928], [2.482, 3.474, 19.61], [2.414, 7.0, 23.116], [5.08, 8.754, 22.016], [2.655, 7.228, 19.544], [5.728, 5.234, 19.862], [7.838, 6.342, 18.406], [9.349, 7.15, 19.404], [9.898, 1.642, 12.363], [2.351, 9.287, 19.147], [9.665, 6.888, 16.372], [7.553, 6.318, 16.362], [5.929, 9.695, 16.679], [7.318, 3.116, 15.879], [1.638, 7.548, 11.787], [5.866, 2.286, 17.168], [3.88, 5.274, 16.648], [2.173, 5.366, 20.013], [9.166, 10.286, 18.041], [4.683, 9.35, 15.043], [1.602, 8.154, 16.121], [5.515, 7.491, 12.089], [8.543, 6.106, 13.158], [0.78, 7.104, 18.4], [3.294, 3.45, 15.878], [0.994, 3.007, 16.178], [2.023, 9.614, 14.787], [8.163, 4.822, 15.133], [6.862, 7.216, 14.59], [-0.025, 7.208, 12.63], [2.786, 8.309, 13.276]]}, "notes_on_the_results": {"known_limit": "Where our DFT code holds a lanthanide's 4f shell in the core, it uses pslibrary's PAW files with an added f projector. That projector was set by agreement with VASP, so a repeat in VASP isn't wholly independent. "}, "run_times": ["melt and quench of 2 cells with the learned potential PET-MAD, 64 runs (167 atoms): 2,138 to 7,939 s each on 4 vCPUs (AMD EPYC, Intel Xeon).", "r²SCAN relaxation in our DFT code, 128 runs (167 atoms): 136 to 1,283 s each on 16 vCPUs (AMD EPYC, Intel Xeon).", "HSE06 single point in our DFT code, 4 runs (167 atoms): 531 to 1,352 s each on 16 vCPUs (AMD EPYC, Intel Xeon)."]}